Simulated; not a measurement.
{"stack_from_the_bottom_up": "Mo(110) | about 7.5 B atoms per nm² | Mo(110)", "subject": "The electrical resistance and the adhesion of a join that holds foreign atoms, such as an etch, a precursor or the air leaves, as at the floor of a via in a chip's wiring.", "series": ["Conductors on both sides of about 7.5 B atoms per nm² (what changes is the conductor)", "B between two crystals of Mo(110) (what changes is its amount)", "About 7.5 foreign atoms per nm² between two crystals of Mo(110) (what changes is their element)"], "method": {"structure": "Plane-wave PAW r²SCAN in our DFT code, at 0 K, with a smooth cutoff centred on 450 eV and no spin–orbit coupling. The slab has 83 atoms and 56 Å², with vacuum beyond it and a dipole correction. Its crystals share one plane lattice, at which each bulk was relaxed along the normal. Each lead's outer planes keep that bulk's spacing, and the upper ones move as one block. The rest was relaxed with 14 k-points in the plane and 0.2 eV of Gaussian smearing, without spin.", "search": "The learned potentials PET-MAD-XS and PET-MAD proposed forms, in 1,485 relaxations and short anneals. Those varied each crystal's translation and twin, the foreign atoms' places, and the number of each lead's atoms at its face (by whole formula units), which come from or go to its bulk. 2 of 4 independent searches ended within 0.01 J/m² of PET-MAD's lowest. r²SCAN relaxed 12 forms, and the lowest that kept both leads' crystals whole is given. The faces, their orientation and the repeat were chosen, and the foreign atoms were kept at the join and from forming a gas's molecules, so their loss wasn't tried.", "resistance": "Landauer transmission at zero bias between two semi-infinite perfect crystals, from plane-wave PAW DFT in our DFT code, in r²SCAN, PBEsol and LAK (the meta-GGA of Lebeda, Aschebrock and Kümmel), all on one structure. The junction's potential comes from a slab of 163 atoms, with about 15 Å or more of each crystal, k-points that span 38 Å or more, a Gaussian smearing of 0.1 eV and no search for lower electronic states. Each crystal's potential comes from a bulk run of its own. The plane waves fade out smoothly around 450 eV in r²SCAN, 300 eV in PBEsol and 570 eV in LAK. The conductance per area, G, is averaged over the electrons' energies at 300 K, with the atoms at rest, and is summed over 100 inequivalent k-points in r²SCAN, on a fixed mesh of 14×14. With G₁ and G₂ the perfect crystals' ballistic conductances, the specific resistance is 1/G − (1/G₁ + 1/G₂)/2, a formula that takes the arriving electrons' directions to be randomised. 1 fΩ m² is 10⁻¹⁵ Ω m².", "adhesion": "The work of separation is the least that was found for a cut at the join, with the foreign atoms free to take any place on either face, so a fast crack may need more. The leads' atoms only relax after each such move, though that can rebuild a face. None comes from or goes to the bulk on parting, so the faces keep any vacancies of the join. The potentials relaxed 694 partings, and r²SCAN their best 6. Those came from two independent searches, whose works differed by 0.01 J/m² (0.3%). They tried other places for the foreign atoms only in cuts that ran among them or within about a plane of the nearest, though then from any depth, and only relaxed the other cuts. Each half keeps the stack's plane lattice, and was shaken and relaxed by r²SCAN, with no other search for reconstructions. The energies are single points with 32 k-points and 0.15 eV of smearing, extrapolated to none, each with a search for lower electronic states, which tries other magnetic orders in r²SCAN only. PBEsol and RPBE use r²SCAN's structures, scaled evenly to their own mean volume of the two leads."}, "checks_and_errors": {"resistance": "This method missed its lab check. On sharp joins of 27 pairs of elemental metals, the main method differed from the resistances measured in cold, mostly sputtered multilayers by a factor of 1.8 on average, with 16 too high, and several off by over threefold. A magnet counted by a quarter of the sum of its two spins' resistances. Without the 4 pairs that mix most in those samples the mean factor was 1.6. Where two pairs' measurements differ by over 75%, it ordered them rightly 83% of the time. Through a layer of h-BN it was many orders of magnitude under the one measurement, whose transferred sheet may not have been in clean contact. We found no usable measurement for a conducting liner, a residue or a compound's join. As a second code, SIESTA with TBtrans repeated 88 of our smaller junctions in PBEsol, on the same structures and by the same formula. Of those, 53 had a liner or residue, and 81 were drawn at random. It gave no result on 2 more. It hadn't finished 2 more. Our DFT code's whole resistance differed from SIESTA's by a median 1.9%, and by at most 17%.", "adhesion": "Works of adhesion missed our lab check, on 12 similar pairs, nearly all with Cu. Clean cells at 0 K differed from the measurements, most of which were made hot, by 99% of their size on average (10 too high).", "our_tests_of_these_stacks": "In 12 stacks, longer leads with refined k-points moved the resistance by under 4%, but by 9% through graphene. In eight, denser k-points moved the work by under 1%. The structure is far less sure. Nearly tied forms have differed twofold in resistance. In ten such joins a repeat of 1.6 to 2 times the area, with nearly the same amount, changed the resistance by a median 11% and by up to 33%. It changed the work by a median 11% and by up to 43%, except that the weakest join's doubled. Those changes include any misses of the searches. In 12 drawn at random, a search of twice the effort from another seed ended over 0.01 J/m² lower twice and higher twice, by up to 0.09 J/m² (about 4% of a typical work). ", "limits": "A join with foreign atoms is in the lowest form that was found with the conductors' faces free to rearrange, and not as a process would leave it. Leads of one conductor are aligned or twinned, so their clean join has no ordinary grain boundary and little or no resistance, whereas two conductors' has its own. The repeat is too small for wide islands. Semilocal functionals can make an oxide or a halide conduct too well."}, "layers_in_r²SCAN": {"lower Mo": {"crystal": "bcc", "surface_cells": 8, "principal_strains_in_the_plane_percent": [0.0, 0.0], "strain_along_the_normal_percent": 0.0}, "B": {"atoms": {"B": 4}, "atoms_per_nm2": 7.1, "range_of_their_heights_A": 1.81}, "upper Mo": {"crystal": "bcc", "surface_cells": 8, "principal_strains_in_the_plane_percent": [0.0, 0.0], "strain_along_the_normal_percent": 0.0, "least_angle_between_its_closest_rows_and_those_of_the_crystal_below_deg": 0}, "the_conductor's_atoms_at_the_join_beyond_two_perfect_faces": -1}, "resistance": {"by_method": {"r²SCAN": {"specific_resistance_fOhm_m2": 0.357, "conductance_per_fOhm_m2": 0.8194, "perfect_crystal's_ballistic_conductance_per_fOhm_m2": 1.16, "percent_of_channels_reflected": 29.2, "change_in_the_resistance_on_every_other_k_point_percent": 1.7}, "PBEsol": {"specific_resistance_fOhm_m2": 0.335, "conductance_per_fOhm_m2": 0.8527, "perfect_crystal's_ballistic_conductance_per_fOhm_m2": 1.19, "percent_of_channels_reflected": 28.6, "change_in_the_resistance_on_every_other_k_point_percent": -0.2}, "LAK": {"specific_resistance_fOhm_m2": 0.38, "conductance_per_fOhm_m2": 0.7838, "perfect_crystal's_ballistic_conductance_per_fOhm_m2": 1.12, "percent_of_channels_reflected": 29.8, "change_in_the_resistance_on_every_other_k_point_percent": 0.9}}, "range_across_methods_as_percent_of_their_mean": 12.6, "what_it_adds_to_a_via_of_10_by_10_nm_in_r²SCAN_ohm": 3.57}, "adhesion": {"the weakest cut": {"work_of_separation_J_m2": {"r²SCAN": 5.52, "PBEsol": 5.78, "RPBE": 4.82}, "B_atoms_on_each_half": {"lower": 4, "upper": 0}, "outer_layers_of_each_relaxed_half_ending_at_its_face": {"lower": "8 Mo / 7 Mo + 4 B (over 0.7 Å)", "upper": "8 Mo / 8 Mo"}, "work_functions_of_the_parted_faces_in_r²SCAN_eV": {"lower half": 4.8, "upper half": 4.63}, "bonds_that_formed_on_parting": {"B-B": 1}}}, "other_low_forms": [{"r²SCAN_energy_over_the_given_form_J_m2": 0.011, "r²SCAN_specific_resistance_fOhm_m2": 0.402}, {"r²SCAN_energy_over_the_given_form_J_m2": 0.061, "r²SCAN_specific_resistance_fOhm_m2": 0.415}], "with_copper_for_comparison": {"Cu(111) | about 7.5 B atoms per nm² | Cu(111)": {"specific_resistance_fOhm_m2": {"r²SCAN": 0.353, "PBEsol": 0.345, "LAK": 0.369}, "work_of_separation_J_m2": {"r²SCAN": 2.71, "PBEsol": 2.92, "RPBE": 1.92}, "notes": ["On parting, 10 Cu of the leads moved by over 1 Å (up to 1.4), and the work includes whatever that rebuilding gains."]}}, "bonds_and_charges_in_r²SCAN": {"B": {"its_atoms": {"B": {"atoms": 4, "mean_bader_charge_e": -0.71}}, "their_neighbours": {"B-B": {"shortest_A": 1.69, "within_2.02_A": {"for_each_atom": 2.0, "mean_A": 1.69}}, "B-Mo": {"shortest_A": 2.14, "within_2.75_A": {"for_each_atom": 5.0, "mean_A": 2.23}}}, "the_leads'_atoms_within_its_range_of_heights": {"Mo": {"atoms": 7, "mean_bader_charge_e": 0.19}}, "the_leads'_atoms_that_it_touches_beyond_that_range": {"Mo": {"atoms": 6, "mean_bader_charge_e": 0.24}}}, "the leads' deeper relaxed planes": {"lower Mo": {"Mo": {"atoms": 16, "mean_bader_charge_e": 0.01}}, "upper Mo": {"Mo": {"atoms": 13, "mean_bader_charge_e": 0.01}}}, "net_bader_charge_e_per_nm2": {"B": -5.0}}, "notes": ["From the bottom up, the repeat's layers of atoms around the B are 8 Mo / 8 Mo / 1 B / 7 Mo + 2 B / 1 B / 8 Mo / 8 Mo, with 2.2, 1.4, 0.9, 0.9, 1.4 and 2.2 Å between their mean heights. Those foreign atoms have 4 bonds to each other. The plane there that the fewest bonds between the leads' atoms cross has 85% as many as in the lower crystal, counting a bond as fading from 2.81 to 3.14 Å."], "structure": {"about": "The relaxed slab. Its first 16 atoms and its next 16 are perfect crystal, which the lower and the upper lead continue.", "cell_A": [[7.7178, 0.0, 0.0], [2.5726, 7.2764, 0.0], [0.0, 0.0, 34.0]], "atoms_A": [["Mo", 5.145, 3.638, 8.728], ["Mo", 5.145, 6.367, 8.728], ["Mo", 2.573, 1.819, 8.728], ["Mo", 2.573, 4.548, 8.728], ["Mo", 0.0, 0.0, 8.728], ["Mo", 7.718, 2.729, 8.728], ["Mo", 7.718, 5.457, 8.728], ["Mo", 5.145, 0.91, 8.728], ["Mo", 6.432, 4.548, 6.5], ["Mo", 3.859, 0.0, 6.5], ["Mo", 3.859, 2.729, 6.5], ["Mo", 3.859, 5.457, 6.5], ["Mo", 1.286, 0.91, 6.5], ["Mo", 1.286, 3.638, 6.5], ["Mo", 9.004, 6.367, 6.5], ["Mo", 6.432, 1.819, 6.5], ["Mo", 9.076, 6.266, 24.442], ["Mo", 6.503, 1.718, 24.442], ["Mo", 6.503, 4.447, 24.442], ["Mo", 6.503, 7.176, 24.442], ["Mo", 3.931, 2.628, 24.442], ["Mo", 3.931, 5.357, 24.442], ["Mo", 1.358, 0.809, 24.442], ["Mo", 1.358, 3.537, 24.442], ["Mo", 7.79, 5.357, 26.67], ["Mo", 5.217, 0.809, 26.67], ["Mo", 5.217, 3.537, 26.67], ["Mo", 5.217, 6.266, 26.67], ["Mo", 2.644, 1.718, 26.67], ["Mo", 2.644, 4.447, 26.67], ["Mo", 2.644, 7.176, 26.67], ["Mo", 7.79, 2.628, 26.67], ["Mo", 1.3, 0.877, 15.462], ["Mo", 1.292, 3.616, 15.438], ["Mo", 9.031, 6.346, 15.461], ["Mo", 6.366, 1.913, 15.299], ["Mo", 6.442, 4.551, 15.427], ["Mo", 6.45, 7.264, 15.433], ["Mo", 3.854, 2.721, 15.426], ["Mo", 3.889, 5.411, 15.414], ["Mo", 2.582, 1.816, 13.184], ["Mo", 2.57, 4.549, 13.197], ["Mo", 0.002, -0.002, 13.188], ["Mo", 7.735, 2.728, 13.177], ["Mo", 7.719, 5.447, 13.185], ["Mo", 5.139, 0.893, 13.175], ["Mo", 5.133, 3.656, 13.171], ["Mo", 5.145, 6.371, 13.198], ["Mo", 3.859, 2.73, 10.96], ["Mo", 3.856, 5.462, 10.956], ["Mo", 1.29, 0.907, 10.957], ["Mo", 1.29, 3.639, 10.955], ["Mo", 9.006, 6.363, 10.957], ["Mo", 6.431, 1.82, 10.954], ["Mo", 6.431, 4.548, 10.961], ["Mo", 3.858, -0.003, 10.955], ["Mo", 2.734, 1.858, 17.699], ["Mo", 2.605, 4.526, 17.695], ["Mo", 5.156, 6.329, 17.695], ["Mo", 7.757, 2.65, 17.703], ["Mo", 7.628, 5.318, 17.697], ["Mo", 5.206, 0.846, 17.703], ["Mo", 5.181, 3.588, 17.696], ["Mo", 1.331, 0.828, 19.94], ["Mo", 1.353, 3.559, 19.964], ["Mo", 9.065, 6.3, 19.939], ["Mo", 6.472, 1.765, 19.986], ["Mo", 6.511, 4.455, 19.974], ["Mo", 6.486, 7.188, 19.968], ["Mo", 3.919, 2.622, 19.975], ["Mo", 4.0, 5.258, 20.099], ["Mo", 2.644, 7.177, 22.211], ["Mo", 7.794, 2.626, 22.206], ["Mo", 7.784, 5.358, 22.219], ["Mo", 5.217, 0.802, 22.206], ["Mo", 5.23, 3.519, 22.232], ["Mo", 5.222, 6.279, 22.227], ["Mo", 2.645, 1.726, 22.218], ["Mo", 2.63, 4.447, 22.225], ["B", 9.401, 6.573, 17.702], ["B", 7.246, 0.668, 16.797], ["B", 3.116, 6.508, 18.604], ["B", 0.961, 0.603, 17.701]]}, "run_times": ["r²SCAN relaxation of a bulk crystal, in our DFT code (1 atoms): 4 s on 8 vCPUs (AMD EPYC).", "r²SCAN relaxation of the bulk crystals on their common plane lattice, in our DFT code (1 atoms): 9 s on 16 vCPUs (AMD EPYC).", "search for the stack's forms with the learned potentials PET-MAD-XS and PET-MAD, 4 runs (83 atoms): 862 to 4,248 s each on 16 vCPUs (AMD EPYC, Intel Xeon).", "r²SCAN relaxation of the stack, in our DFT code, 12 runs (82 to 83 atoms): 15 to 25 s each on one H200.", "r²SCAN single point of a strained bulk crystal, in our DFT code (1 atoms): 15 s on 16 vCPUs (AMD EPYC).", "r²SCAN single point, in our DFT code, 4 runs (51 to 83 atoms): 22 to 43 s each on one H200.", "search for the weakest cut with the learned potentials PET-MAD-XS and PET-MAD, 2 runs (83 atoms): 104 to 141 s each on 16 vCPUs (AMD EPYC).", "r²SCAN relaxation of one of the parted halves, in our DFT code, 8 runs (40 to 51 atoms): 8 to 17 s each on one H200.", "r²SCAN relaxation of one of the parted halves, in our DFT code, 4 runs (32 to 33 atoms): 42 to 68 s each on 16 vCPUs (AMD EPYC).", "PBEsol relaxation of a bulk crystal, in our DFT code (1 atoms): 6 s on 8 vCPUs (AMD EPYC).", "PBEsol single point, in our DFT code, 2 runs (51 to 83 atoms): 14 to 21 s each on one H200.", "RPBE relaxation of a bulk crystal, in our DFT code (1 atoms): 6 s on 8 vCPUs (AMD EPYC).", "RPBE single point, in our DFT code, 2 runs (51 to 83 atoms): 16 to 20 s each on one H200.", "r²SCAN single point, in our DFT code (32 atoms): 410 s on 16 vCPUs (AMD EPYC).", "PBEsol single point, in our DFT code (32 atoms): 196 s on 16 vCPUs (AMD EPYC).", "RPBE single point, in our DFT code (32 atoms): 220 s on 16 vCPUs (AMD EPYC).", "r²SCAN transmission in our DFT code, 3 runs (163 atoms): 61 to 72 s each on one H200.", "PBEsol transmission in our DFT code (163 atoms): 62 s on one H200.", "LAK transmission in our DFT code (163 atoms): 87 s on one H200."]}